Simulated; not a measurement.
{"material": "amorphous Sn₆₁Zn₂₀Hf₁₉ oxide", "nominal_atomic_percent": {"Hf": 6.79, "O": 64.29, "Sn": 21.79, "Zn": 7.14}, "how_its_cells_were_made": "The learned potential PET-MAD-S 1.6 cooled 6 melts of about 101 atoms (starting temperature 3200 to 3900 K) at 71 to 220 K/ps, with its pressure corrected to DFT's, to 45% of their starting temperature, and then to 300 K in a few ps. VASP, in r²SCAN+rVV10 without spin, then relaxed each glass's atoms and volume at 0 K. Springs kept the hot anions from pairing. So fast a quench leaves more disorder than a real glass has, and the composition may really crystallise or unmix.", "cells": 6, "density": {"method": "The volume that VASP's r²SCAN+rVV10 gave after the learned potential's quench.", "known_error": "It was 4% from the measured density (root mean square) in 45 oxide glasses and dense films.", "g_per_cm3": 7.06}, "thermal_conductivity": {"method": "Calculated by the harmonic theory of Allen and Feldman, in r²SCAN+rVV10 without spin, by our plane-wave PAW DFT code. That relaxed each cell's atoms again at its volume, to 0.003 eV/Å, and found its force constants by perturbation theory, at 500 eV and Γ. They were interpolated to 4×4×4 wavevectors, with the long-ranged forces of the Born charges. A mode's diffusivity sums its couplings to the others by the heat flux, and we gave that sum's delta function a Gaussian's standard deviation of 1 to 1.1 meV, which is four spacings of the lower half of the modes. The modes have Bose–Einstein statistics, and the structure is frozen at every temperature. Anharmonicity, the long free paths of sound waves, any electrons' heat and a film's interfaces are left out.", "known_error": "It usually reads low, and it failed its check on films. For about 55 bulk oxide glasses at room temperature, it gave a median 0.8 of the measured value, and 0.65 to 1.1 for eight in ten. About a quarter of those were measured as diffusivities, which we multiplied by our own heat capacities. For 19 oxide and nitride films the median was 0.8 too, but that range was 0.5 to 1.6, and it predicted the changes between one laboratory's films no better than assuming none. In–Zn and In–Ga–Zn oxides read 0.45 to 0.75, and no oxide of Hf or Zr could be checked. Other temperatures are nearly unchecked, and the cold values can be much lower still, as Si₃N₄'s was at 100 K.", "numerical_tests": "In tests on three to fourteen oxide cells each, other k-points, a higher cutoff or HSE06 moved the value at 300 K by under 2%. Twice the atoms moved Al₂O₃'s by 2%, and SiO₂'s by −1 ± 8%. VASP's force constants, with our own sum, agreed within 3% in two cells.", "cautions": ["Some of these results are doubtful; see the notes after them."], "at_300_k_w_per_m_k": 0.821, "its_standard_error_over_the_cells": 0.02, "by_cell_at_300_k_w_per_m_k": {"1": 0.766, "2": 0.796, "3": 0.834, "4": 0.786, "5": 0.878, "6": 0.866}, "thermal_diffusivity_at_300_k_mm2_per_s": 0.324, "by_temperature_w_per_m_k": {"100 K": 0.43, "150 K": 0.581, "200 K": 0.689, "250 K": 0.766, "300 K": 0.821, "400 K": 0.889, "500 K": 0.926, "600 K": 0.948}, "notes_on_the_results": {"cautions": ["In cell 1, some interpolated modes away from Γ are imaginary, and are left out.", "Cell 6: It had an imaginary mode of 4.9 cm⁻¹ at Γ, and was pushed along that and relaxed again."]}}, "minimum_thermal_conductivity": {"method": "Cahill and Pohl's formula, for comparison, with the speeds of sound from Voigt's averages of VASP's r²SCAN+rVV10 elastic constants. For those a learned potential proposed how the ions follow a strain.", "known_error": "For about 75 oxides and nitrides, the value at 300 K was a median 1.0 times the measured one, and 0.7 to 1.6 for eight in ten. Such cells' Young's moduli average about a fifth under the measured ones, so the speeds are probably a tenth low.", "longitudinal_and_transverse_speeds_km_per_s": [5.06, 2.66], "at_300_k_w_per_m_k": 0.96, "at_high_temperature_w_per_m_k": 1.1}, "thermodynamics": {"method": "Our harmonic sums over the same r²SCAN+rVV10 modes of our DFT code, at constant volume.", "known_error": "They weren't checked against measurements. They leave out anharmonicity, expansion, the glass transition and the configurational entropy.", "heat_capacity_j_per_g_k": {"100 K": 0.153, "150 K": 0.227, "200 K": 0.285, "250 K": 0.328, "300 K": 0.359, "400 K": 0.399, "500 K": 0.422, "600 K": 0.436}, "vibrational_entropy_at_300_k_j_per_k_and_mole_of_atoms": 20.4, "zero_point_energy_mev_per_atom": 66.8}, "vibrations": {"method": "Our sums over the same harmonic r²SCAN+rVV10 modes and Allen–Feldman diffusivities of our DFT code, with the cells pooled. A participation ratio is 1 where all atoms share a mode's energy equally.", "known_error": "They weren't checked against measurements. In four cells of various glasses, VASP's wavenumbers agreed within about 5 cm⁻¹ (root mean square). So small a cell describes the lowest band poorly, and overstates a localised mode's participation ratio.", "columns": ["per cent of the modes", "their mean diffusivity in mm²/s", "per cent of the conductivity at 300 K", "their mean participation ratio at Γ", "per cent of the infrared intensity at Γ, by the Born charges of every cell"], "by_wavenumber_per_cm": {"0 to 50": [1.5, 0.909, 5.7, 0.15, 0.1], "50 to 100": [7.9, 0.47, 14.9, 0.26, 1.1], "100 to 150": [10.7, 0.406, 17.0, 0.3, 1.9], "150 to 200": [9.5, 0.372, 13.6, 0.37, 3.9], "200 to 250": [9.3, 0.303, 10.4, 0.38, 7.6], "250 to 300": [7.9, 0.254, 7.1, 0.37, 8.7], "300 to 350": [6.2, 0.242, 5.0, 0.33, 10.6], "350 to 400": [5.8, 0.236, 4.3, 0.27, 10.3], "400 to 450": [6.0, 0.253, 4.4, 0.27, 12.1], "450 to 500": [6.4, 0.274, 4.7, 0.28, 11.7], "500 to 550": [6.2, 0.274, 4.2, 0.27, 9.1], "550 to 600": [5.8, 0.261, 3.4, 0.26, 7.7], "600 to 650": [4.9, 0.252, 2.5, 0.23, 5.6], "650 to 700": [4.4, 0.222, 1.7, 0.2, 3.8], "700 to 750": [3.8, 0.144, 0.9, 0.13, 2.9], "750 to 800": [2.7, 0.087, 0.3, 0.09, 2.0], "800 to 850": [0.8, 0.024, 0.0, 0.03, 0.6], "850 to 900": [0.1, 0.021, 0.0, 0.01, 0.2]}}, "dielectric_response": {"method": "Perturbation theory in r²SCAN+rVV10 by our DFT code, on a shifted 2×2×2 mesh, with the ions' part from the harmonic modes at Γ. One soft mode can dominate that part in a cell, so these are medians over every cell.", "known_error": "These weren't themselves checked against measurements. In 356 oxide cells both constants were a median 2% above those of a method in VASP, whose static constant erred by about 25% against measured oxides. That one was 1.6 to 1.8 times too high for five of nine films with much La or Zr, and only 0.4 to 0.6 of the four highest measured constants, those of Nb₂O₅, SrTa₂O₆, LaLuO₃ and a bismuth borate.", "electronic_dielectric_constant": 4.27, "static_dielectric_constant": 16.5, "mean_born_charges_e": {"Hf": 4.89, "O": -2.16, "Sn": 4.1, "Zn": 2.27}}, "notes_on_the_results": {"remarks": ["1 of the 6 melts showed Bragg peaks at first, and ended amorphous only when cooled again, faster."]}, "run_times": ["r²SCAN+rVV10 relaxation, perturbation theory with a field and Allen–Feldman sums in our DFT code, 6 runs (100 to 101 atoms): 529 to 1,384 s each on 16 vCPUs (AMD EPYC)."]}